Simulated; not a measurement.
{"formula": "Zn3TeS2", "space_group": "Cc", "property": "point defect", "of": {"defect": "N on Te's site"}, "method": {"name": "HSE06 supercell at one k-point, with the atoms held where r²SCAN left them after a search in PBEsol, and corrected for its size", "program": "VASP 6.6.1, with our DFT code for the band gap and the permittivities, and pydefect 0.10.1 for the correction"}, "notes": ["Charges from +1 to −1 were calculated, in a supercell of 48 atoms whose images lie 10.5 Å apart. There, at one mean-value k-point, away from Γ, VASP relaxed nine defect structures with PBEsol, and then, with r²SCAN, the best at each charge that the defect held. A relaxation stops, often at its first step in the second functional, once it is predicted to gain under 4 meV more in the first or 8 meV in the second, and that gain is counted. One that runs out of steps may have up to 50 meV left. The size correction (after Kumagai and Oba) uses a static permittivity of 9.6 to 9.7 by axis.", "Only the nearest neighbours are listed, so longer bonds may be left out.", "The remaining notes are on the crystal's structure and ground state.", "The gap in r²SCAN is typically 20 to 30% too narrow, by our tests."], "caution": "Some of these results are doubtful; see the notes after them.", "structure": {"cell": {"a": 6.892, "b": 11.947, "c": 6.883, "beta": 109.35}, "sites": [["Zn", "4a", 0, 0.0813, 0], ["Zn", "4a", 0.0364, 0.2355, 0.5024], ["Zn", "4a", 0.0448, 0.3992, 0.0326], ["Te", "4a", 0.4021, 0.0859, 0.1348], ["S", "4a", 0.4005, 0.2568, 0.6369], ["S", "4a", 0.4021, 0.4171, 0.1359]], "relaxed_in": "r²SCAN", "starting_structure": "a calculated one from the Alexandria database"}, "values": {"host_band_gap_eV": 2.58, "stable_charges": [0, -1], "transition_levels": [{"charges": "0/-1", "above_valence_band_eV": 0.07, "below_conduction_band_eV": 2.5, "kind": "shallow acceptor"}]}, "ground_state": {"method": "r²SCAN", "program": "our DFT code", "energy_above_hull_meV_per_atom": 42, "magnetic_order": "none"}, "notes_on_the_results": {"notes": ["VASP then ran HSE06 on two of the defect's structures and on the perfect cell, with the atoms held. Those are the states that were stable in r²SCAN or might become so, and the hybrid hasn't tested any other charge. The valence-band top is the perfect cell's highest level, moved by r²SCAN's step from its k-point to the true top, and the gap of 2.6 eV is HSE06's by our DFT code. These values leave out spin–orbit coupling, which narrows the ground state's gap by 0.10 eV.", "As the Fermi level rises through the gap, the defect's charge goes from 0 to −1. (0/−1) is shallow: no deeper state of its hole was found, and a hydrogen-like model with a calculated band mass of 0.5 free-electron masses binds it by roughly 0.073 eV. No positive state was found to be stable in the gap.", "Counting from the valence-band top, the study from r²SCAN's energies, in the same gap, has (0/−1) shallow, about 0.073 eV from the valence-band top by a hydrogen-like model.", "At a charge of −1, it has 4 Zn at 2.00 Å, where Te had 4 Zn at 2.59 to 2.63 Å.", "In HSE06 some of the charge is in a band at a charge of 0, so that state is left out.", "These further numbers aren't settled. A state at a charge of 0 isn't counted, since some of the charge is in a band. If it is counted, then by HSE06's own states, at 0 and −1, (0/−1) lies 0.20 eV above the valence-band top. The energy of so spread a hole depends on the cell. At its one k-point, the perfect crystal's highest filled level lies 0.08 eV below the valence-band top, and the hole gains up to 0.12 eV by exchange with itself.", "A shallow level's depth isn't the hybrid's own, since the model takes its mass and permittivity from the study in r²SCAN. HSE06 often makes so wide a gap too narrow, by a few tenths of an eV or, in the widest, by over 2 eV, so levels may lie further from one edge or both than is given, and one just inside the true gap may be missed."], "on_the_method": {"known_error": "Only two deep acceptors' levels were checked, which were 0.06 and 0.13 eV deeper than measured."}}, "run_times": {"this_property": ["Our DFT code, r²SCAN single point (12 atoms, 36 k-points): 11 s on 4 vCPUs (Intel Xeon 6975P-C).", "Our DFT code, HSE06 single point (12 atoms, 36 k-points): 83 s on 16 vCPUs (Intel Xeon).", "Our DFT code, r²SCAN single point with band energies (12 atoms, 80 k-points, bands at 4 k-points): 13 s on 4 vCPUs (Intel Xeon 6975P-C).", "Our DFT code, r²SCAN DFPT Γ-point phonons, permittivity and Born charges with their ground state (12 atoms, 4×4×4 k-mesh, further k-points of its own for the field's response): 1.8 min on 16 vCPUs (AMD EPYC).", "pydefect, finite-size charge corrections, 9 runs: 2 s each on 4 vCPUs, summing to 18 s.", "Its runs, timed or not, include those on the perfect crystal, and the semilocal search for the defect's structures."]}}